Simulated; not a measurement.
{"formula": "Pu2RuPt3Si4", "space_group": "P-4m2", "property": "Bader charges", "method": {"name": "r²SCAN, with Bader's analysis of the density", "program": "our DFT code", "known_error": "In our tests on over 100 crystals, our DFT code's and VASP's mean charges of an element differed by 0.01 e in the median, and by about 0.3 e at most, in perchlorates, where our DFT code's match a calculation with all the electrons."}, "notes": ["Sites are numbered by element in the order of the structure's list, and are given only where an element's atoms differ by 0.05 e or more.", "A Bader charge is not an oxidation state: in a salt it's usually smaller, and in an alloy it also counts how the atoms share the space.", "Our own script averages the atoms' charges, and gives any maximum of the density on a bond between two like atoms of a non-metal or metalloid to those atoms.", "Electrons between the atoms, as in an electride, count as an atom's unless the density has a maximum there.", "The values leave out spin–orbit coupling.", "The remaining notes are on the crystal's structure and ground state.", "A partly filled 5f shell has several states in r²SCAN, and a calculation can end in one that is up to 0.1 eV per atom above the lowest, with another gap and another ranking of the magnetic orders. In our tests, r²SCAN's volumes for metals with moments on plutonium ran from 6% too small to 10% too large.", "The ground state's moments on plutonium are the spins alone, without the orbital moments that spin–orbit coupling brings. The real moments on plutonium, and their order, may be quite different, and in many such metals they vanish.", "DFT can miss strong correlation in the 5f bands of plutonium, so the real states at the Fermi level may be quite different.", "r²SCAN can give a metal moments that are too large, or that the real one lacks, and can choose the wrong order."], "caution": "The crystal's structure or ground state is in some doubt; see the notes after the results.", "values": {"mean_charges_e": {"Pu": 1.54, "Ru": -0.73, "Pt": -1.92, "Si": 0.86}, "charges_of_unlike_sites_e": {"Pt1": -1.46, "Pt2": -2.16, "Si1": 1.04, "Si2": 1.03, "Si3": 0.68}, "mean_basin_volumes_Å3": {"Pu": 19.5, "Ru": 18.5, "Pt": 22.9, "Si": 11.4}}, "structure": {"cell": {"a": 4.173, "c": 9.869}, "sites": [["Pu", "2g", 0, 0.5, 0.2543], ["Ru", "1a", 0, 0, 0], ["Pt", "1b", 0.5, 0.5, 0], ["Pt", "2g", 0, 0.5, 0.6247], ["Si", "1c", 0.5, 0.5, 0.5], ["Si", "1d", 0, 0, 0.5], ["Si", "2g", 0, 0.5, 0.8704]], "relaxed_in": "r²SCAN", "starting_structure": "a calculated one from the Alexandria database"}, "ground_state": {"method": "r²SCAN", "program": "our DFT code", "energy_above_hull_meV_per_atom": 0, "magnetic_order": "antiferromagnetic"}, "notes_on_the_results": {"notes": ["The remaining notes are on the crystal's structure and ground state.", "In its magnetic order, a distortion shifts atoms by up to 0.01 Å, which is averaged out in the structure that is given."]}, "run_times": {"this_property": ["Our DFT code, r²SCAN single point with Bader charges (20 atoms, 252 k-points, spin-polarised): 3.9 min on 16 vCPUs (Intel Xeon)."]}}